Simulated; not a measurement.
{"formula": "Cs2CeYSe4", "space_group": "P-3m1", "property": "effective masses", "method": {"name": "r²SCAN+rVV10 without spin–orbit coupling or phonons, as the bare bands' conductivity masses, averaged over each edge's carriers at 300 K", "program": "The DFT code and BoltzTraP2 26.3.1", "known_error": "We have no test on magnets or on bands as narrow as its holes', whose masses depend strongly on the functional, and whose real carriers often hop as small polarons."}, "notes": ["A carrier's mass is the harmonic mean over directions.", "The distance to the next band is the least at one k-point, among the states within 0.1 eV of the edge.", "A density-of-states mass is that of one band with both spins which would hold as many carriers.", "The moments are held in their order, which a real crystal may have lost at 300 K. Another order, even of nearly the same energy, can halve or double a heavy mass.", "Values are capped at 50 mₑ. A heavier mass is only rough, and the interpolation's noise can make it far too light.", "The remaining notes are on the crystal's structure and ground state.", "r²SCAN leaves the 4f electron of trivalent Ce at the Fermi level, which can make an insulator a metal. A partly filled 4f shell has several states in r²SCAN, and a calculation can end in one that is up to 0.1 eV per atom above the lowest.", "Beside the open 4f shell of trivalent Ce, Eu or Yb, the gap in r²SCAN+rVV10 usually opens at the 4f levels, and was 4 to 8 times too narrow in our tests on five oxides.", "r²SCAN+rVV10 can choose the wrong magnetic order, or give one to a crystal that really has none."], "caution": "Some of these results are doubtful; see the notes after them.", "values": {"electron_mass_mₑ": 0.8, "electron_masses_by_direction_mₑ": {"in the ab plane": 0.83, "along c": 0.74}, "electron_density_of_states_mass_mₑ": 0.99, "effective_density_of_conduction_states_at_300_K_per_cm3": 2.5e+19, "conduction_bottom_at": "M", "distance_to_the_next_conduction_band_of_its_spin_eV": 0.12, "distance_to_the_conduction_bottom_of_the_other_spin_eV": 0.08, "hole_mass_mₑ": 38, "hole_masses_by_direction_mₑ": {"in the ab plane": 26, "along c": "over 50"}, "hole_density_of_states_mass_mₑ": 13, "effective_density_of_valence_states_at_300_K_per_cm3": 1.1e+21, "valence_top_at": "K", "distance_to_the_next_valence_band_of_its_spin_eV": 1.6, "distance_to_the_valence_top_of_the_other_spin_eV": 1.55}, "structure": {"cell": {"a": 4.305, "c": 16.622}, "sites": [["Cs", "2d", "1/3", "2/3", 0.2538], ["Ce", "1a", 0, 0, 0], ["Y", "1b", 0, 0, 0.5], ["Se", "2d", "1/3", "2/3", 0.5913], ["Se", "2d", "1/3", "2/3", 0.9013]], "relaxed_in": "r²SCAN+rVV10", "starting_structure": "a calculated one from the Open Quantum Materials Database"}, "ground_state": {"method": "r²SCAN+rVV10", "program": "dft", "energy_above_hull_meV_per_atom": 5, "magnetic_order": "ferromagnetic", "kind_of_order_is_decided_in_this_method": false}, "notes_on_the_results": {"notes": ["Holes, whose edge lies at K: 25.6 mₑ in the ab plane and over 100000 along c, with a harmonic mean of 38.5. Their density-of-states mass, that of one band with both spins which would hold as many carriers as all their valleys do, is 12.6 mₑ. At the edge's own wavevector, the next band of its spin lies 2.23 eV lower. Among the states within 0.1 eV of the edge, that vertical distance falls to about 1.60 eV. The other spin's edge lies about 1.55 eV lower.", "HSE06 puts the valence top at Γ, so the holes' masses may differ from these.", "The gap of these bands, 0.75 eV, is well under HSE06's, 2.74, so their edges may be other states than the real ones, or have other shapes.", "The conduction band may be cerium's 4f, which r²SCAN misplaces.", "The remaining notes are on the crystal's structure and ground state.", "The magnetic order is undecided, since the states that were compared may fill their orbitals differently."]}, "run_times": {"this_property": ["r²SCAN+rVV10 single point with band energies, 8 runs (8 atoms, 225 k-points, spin-polarised): from 23 s (bands at 27 k-points) to 2.0 min (bands at 320 k-points) on 16 vCPUs, summing to 9.7 min.", "BoltzTraP2, band interpolation and Boltzmann transport (8 atoms, 8 bands, 291 irreducible k-points): 4 s on 4 vCPUs (Intel Xeon).", "Together these used 2.6 vCPU-hours."]}}